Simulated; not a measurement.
{"formula": "Th3AsN3", "space_group": "R-3", "property": "refractive index and optical absorption", "method": {"name": "r²SCAN by independent particles, moved to HSE06's gap, without excitons, local fields, phonons or spin–orbit coupling", "program": "dft", "known_error": "In our tests on 54 crystals with direct gaps over 1.2 eV, it missed the refractive index measured below the gap by 3% on average, while Abbe numbers were about a quarter too high, and absorption near the edge was often only half the measured."}, "notes": ["The onsets share the error of HSE06's gap. In our tests on 150 semiconductors to which it gave 1 to 4 eV, HSE06 missed the measured gap by 0.3 eV on average, and was up to about 1 eV too narrow in ionic ones."], "caution": "Some of these results are doubtful; see the notes after them.", "values": {"refractive_index_at_long_wavelengths": 2.94, "electronic_permittivity": 8.65, "refractive_index_at_589_nm": 3.08, "refractive_index_at_589_nm_by_polarisation": {"across c": 3.02, "along c": 3.2}, "birefringence_at_long_wavelengths": 0.044, "birefringence_at_589_nm": 0.185, "abbe_number": null, "onset_of_direct_absorption_at_1_per_μm_eV": 1.1, "onset_above_band_gap_eV": 0.11, "onset_of_direct_absorption_at_10_per_μm_eV": 2.55, "direct_absorption_at_589_nm_per_μm": 5.8, "efficiency_of_an_ideal_solar_cell_0.5_μm_thick_by_direct_absorption_percent": 27.1}, "structure": {"cell": {"a": 6.991, "c": 21.606}, "sites": [["Th", "18f", 0.0032, 0.3526, 0.4009], ["As", "6c", 0, 0, 0.1666], ["N", "18f", 0.0081, 0.3226, 0.6243]], "relaxed_in": "r²SCAN", "starting_structure": "a calculated one from the Alexandria database"}, "ground_state": {"method": "r²SCAN", "program": "dft", "energy_above_hull_meV_per_atom": 3, "magnetic_order": "none"}, "notes_on_the_results": {"notes": ["Every transition is moved up by 0.40 eV, which makes the least direct gap 1.09 eV, as in HSE06. The band gap in HSE06 is 1.00 eV, and without phonons nothing is absorbed between the two.", "The transition across r²SCAN's least direct gap, at Γ, is weak: its Kane energy 2|p|²/m is 0.58 eV, as a mean over polarisations (0.87 across c and 0.00 along c). That is summed over the 2 transitions within about 0.03 eV of the lowest. The first transition at that point whose mean Kane energy is 1 eV or more lies 2.17 eV higher.", "Some polarisation reaches 1 per μm at 1.09 eV, and at 1.40 eV all of them do, a spread of 0.31 eV. By axis, it is first reached at 1.09 eV across c and 1.40 eV along c.", "Up to 8 eV, the mean ε₂, smoothed by 0.1 eV, has peaks of 2.3 at 1.9 eV and 11 at 5.1 eV.", "Light of 589 nm lies above the direct gap, so the index there is the real part of a complex one, which we haven't tested and which can change fast with the wavelength. The mean index rises by 0.3524 from 656 to 486 nm, for an Abbe number of 5.9, which doesn't count, since the crystal absorbs at or near those wavelengths.", "Sunlight (AM1.5G) offers 48.4 mA/cm² above the band gap of 1.00 eV, of which a film 500 nm thick on a mirror, with no reflection at its front, absorbs 41.9 by direct transitions. With only the radiative loss of a perfect absorber with that gap, a film's efficiency would be 27.1%.", "The remaining notes are on the crystal's structure and ground state.", "At its size, the gap in r²SCAN is typically 20 to 40% too narrow, by our tests, and can be under half the real one."]}, "run_times": {"this_property": ["HSE06 single point with band energies (14 atoms, 4×4×4 k-mesh, bands at 1 k-point): 45 s on 16 vCPUs (AMD EPYC).", "r²SCAN single point with independent-particle optics (14 atoms, 100 k-points, 196 bands, k·p interpolation between the k-points): 2.9 min on 4 vCPUs (Intel Xeon).", "r²SCAN single point with independent-particle optics (14 atoms, 100 k-points, 1 k-point for the optics, 93 empty bands): 46 s on 4 vCPUs (Intel Xeon).", "Together these used 27 vCPU-minutes."]}}